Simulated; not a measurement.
{"formula": "TiSi", "space_group": "Pnma", "property": "dilute substitutional solute", "of": {"solute": "Ba"}, "method": {"name": "r²SCAN supercell, relaxed in a fixed cell and corrected for its strain", "program": "dft", "known_error": "In pure non-magnetic metals, plain r²SCAN missed 22 measured heats of solution by 0.13 eV on average and up to 0.5, 32 changes of volume by 0.6 Å³ and up to 3.8, with transition metals' the worst, and 18 bindings with a vacancy by 0.07 eV and up to 0.2, and all three heats at saturation were 0.3 to 0.7 eV too high; no compound was checked."}, "notes": ["One atom of Ba took the place of one of Ti or Si in a supercell of 64 atoms that repeats every 10.0 Å, and the atoms were relaxed in the fixed cell. Each of two unlike sites was calculated.", "No site between the atoms was calculated. Each relaxation kept its starting symmetry, so a lower form with less would have been missed. Zero-point motion and the entropy of vibrations are left out."], "caution": "Some of these results are doubtful; see the notes after them.", "values": {"replaces": "Ti", "heat_of_solution_from_its_element_eV": 5.19, "chemical_potential_of_the_replaced_atom_for_that_heat_from_its_element_eV": -1.54, "heat_of_solution_at_saturation_eV": 6.2, "change_of_volume_Å3_per_solute_atom": 25.9}, "structure": {"cell": {"a": 6.508, "b": 3.631, "c": 4.99}, "sites": [["Ti", "4c", 0.1759, 0.25, 0.1284], ["Si", "4c", 0.044, 0.25, 0.6448]], "relaxed_in": "r²SCAN", "starting_structure": "a calculated one from the Materials Project"}, "ground_state": {"method": "r²SCAN", "program": "dft", "energy_above_hull_meV_per_atom": 0, "magnetic_order": "none"}, "notes_on_the_results": {"notes": ["Its heat of solution on Ti is 5.19 eV, counted from bcc Ba (space group Im-3m). That is for the growth of the host that favours the solute most, with a chemical potential, counted from the element at 0 K, of −1.54 eV for Ti, in equilibrium with solid TiSi₂ from the Materials Project. It would be 6.43 eV on Si, in the growth that favours each. At saturation the heat on Ti is 6.20 eV, with chemical potentials, counted from the elements at 0 K, of −0.48 eV for Ba and −1.01 eV for Ti, in equilibrium with solid BaSi from the Materials Project. The higher that is, the less dissolves.", "Relaxing moves the nearest atoms: 7 Si by 0.11 to 0.26 Å outwards. By the cell's stress and the host's bulk modulus, each atom of Ba would swell the crystal by 25.9 Å³, or 176% of a mean atom's volume. For the fixed cell's strain, 0.22 eV has been taken off its energy there. For so large a misfit, larger cells changed the heats by up to 0.2 eV in our tests. No moment was put on the solute."]}, "run_times": {"this_property": ["Choice of a supercell: 2 s on 16 vCPUs (Intel Xeon).", "r²SCAN single point, 3 runs (8 atoms, 1,152 k-points): 18 to 19 s each on 4 vCPUs (AMD EPYC), summing to 55 s.", "r²SCAN single point, 4 runs (64 atoms): from 69 s (3×3×3 k-mesh, spin-polarised) to 2.1 min (144 k-points) on 16 vCPUs (AMD EPYC), summing to 6.5 min.", "r²SCAN relaxation in a fixed cell, 4 runs (64 atoms, 3×3×3 k-mesh): from 46 s (4 steps) to 97 s (10 steps) on 16 vCPUs, summing to 4.7 min.", "Together these used 3.0 vCPU-hours.", "Its runs, timed or not, include those on the perfect crystal, but not any shared ones behind its elements' energies and its competing phases."]}}